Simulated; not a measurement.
{"formula": "Sc3CrO6", "space_group": "R-3", "property": "the optical frequencies, with the atoms that move in each", "method": {"name": "lattice dynamics at Γ, starting from the crystal as relaxed in BEEF-vdW", "program": "VASP 6.6.1", "run_in": "BEEF-vdW", "as_run": ["VASP calculated the vibrations at Γ from displacements in BEEF-vdW, for the relaxed crystal, in its magnetic order."], "in_general": "The harmonic frequencies at the zone centre of the primitive cell are calculated in the ground state's own method and magnetic order, for a metal or an insulator. They leave out the longitudinal shift, anharmonicity and the rest of the zone, so they can't show that a crystal is stable. Against 15 or more crystals' measurements, r²SCAN's and HSE06's highest frequency was typically 2 or 3% off, more if soft. Our DFT code gives the force constants, or VASP the forces on displaced atoms, from which our own scripts take them. The scripts impose the crystal's symmetry and the acoustic sum rule, and find the modes."}, "notes": ["VASP calculated the vibrations at Γ from displacements in BEEF-vdW, for the relaxed crystal, in its magnetic order."], "values": {"lowest_optical_vibration_at_Γ_in_cm⁻¹": 159, "highest_vibration_at_Γ_without_the_longitudinal_shift_in_cm⁻¹": 655}, "structure": {"cell": {"a": 8.856, "c": 10.319}, "sites": [["Sc", "18f", 0.0426, 0.2668, 0.2052], ["Cr", "3a", 0, 0, 0], ["Cr", "3b", 0, 0, 0.5], ["O", "18f", 0.0247, 0.2091, 0.4008], ["O", "18f", 0.0271, 0.1865, 0.878]], "relaxed_in": "BEEF-vdW", "starting_structure": "a calculated one from the Alexandria database"}, "notes_on_the_results": {"notes": ["Optical vibrations at Γ in cm⁻¹, each with the element that has the largest share of its kinetic energy: 159 (×2, 59% Sc), 167 (55% Sc), 201 (92% Sc), 208 (×2, 42% Sc), 221 (×2, 92% Sc), 227 (65% Sc), 238 (94% Sc), 256 (×2, 55% O), 265 (62% Cr), 289 (×2, 48% O), 297 (63% O), 299 (×2, 62% O), 305 (×2, 43% Sc), 320 (59% O), 328 (72% O), 339 (×2, 56% O), 348 (×2, 67% O), 356 (88% O), 369 (×2, 66% Sc), 375 (70% O), 375 (×2, 58% O), 376 (90% O), 394 (63% O), 394 (×2, 83% O), 406 (×2, 62% O), 412 (85% O), 422 (96% O), 436 (×2, 76% O), 439 (60% O), 482 (×2, 95% O), 497 (×2, 92% O), 502 (75% O), 535 (×2, 99% O), 561 (97% O), 600 (×2, 91% O), 603 (×2, 97% O), 625 (96% O), 655 (97% O). In a polar crystal these are the transverse frequencies.", "Each element's frequency in cm⁻¹, if one of its atoms moved in every primitive cell, all in step, with the other atoms held, as a root mean square over sites and directions: Sc 288, Cr 317 and O 436. The root mean square of all the frequencies at Γ, with the three acoustic ones as zero, is 386 cm⁻¹."]}, "run_times": {"this_calculation": ["VASP, BEEF-vdW forces in one displaced cell for Γ phonons, 20 runs (20 atoms, 81 k-points, spin-polarised): 8.6 to 17 min each on 16 vCPUs, summing to 4.8 h."]}}